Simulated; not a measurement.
{"formula": "Cs2CuBr5", "space_group": "I4mm", "property": "Bader charges", "method": {"name": "r²SCAN+rVV10, with Bader's analysis of the density", "program": "our DFT code", "known_error": "In our tests on over 100 crystals, our DFT code's and VASP's mean charges of an element differed by 0.01 e in the median, and by about 0.3 e at most, in perchlorates, where our DFT code's match a calculation with all the electrons."}, "notes": ["Sites are numbered by element in the order of the structure's list, and are given only where an element's atoms differ by 0.05 e or more.", "A Bader charge is not an oxidation state: in a salt it's usually smaller, and in an alloy it also counts how the atoms share the space.", "Our own script averages the atoms' charges, and gives any maximum of the density on a bond between two like atoms of a non-metal or metalloid to those atoms."], "caution": "The crystal's structure or ground state is in some doubt; see the notes after the results.", "structure": {"cell": {"a": 7.478, "c": 10.148}, "sites": [["Cs", "4b", 0, 0.5, 0], ["Cu", "2a", 0, 0, 0.2201], ["Br", "2a", 0, 0, 0.9507], ["Br", "8c", 0.223, 0.223, 0.252]], "relaxed_in": "r²SCAN+rVV10", "starting_structure": "a calculated one from the Alexandria database"}, "values": {"mean_charges_e": {"Cs": 0.85, "Cu": 0.79, "Br": -0.5}, "charges_of_unlike_sites_e": {"Br1": -0.58, "Br2": -0.48}, "mean_basin_volumes_Å3": {"Cs": 36.8, "Cu": 12.8, "Br": 36.1}}, "ground_state": {"method": "r²SCAN+rVV10", "program": "our DFT code", "energy_above_hull_meV_per_atom": 40, "magnetic_order": "none"}, "notes_on_the_results": {"notes": ["The basins leave out 6% of the cell, where the density is under 0.001 electrons per bohr³.", "The remaining notes are on the crystal's structure and ground state.", "In r²SCAN+rVV10, a gap as narrow as this crystal's is often half the real one, or less."]}, "run_times": {"this_property": ["Our DFT code, r²SCAN+rVV10 single point with Bader charges (8 atoms, 5×5×5 k-mesh): 26 s on 4 vCPUs (Intel Xeon)."]}}